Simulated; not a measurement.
{"material": "amorphous SiO₂/largely crystalline HfO₂ with an oxide layer of 50% W and 50% Zr, at 10.9×10¹⁴ cations/cm²", "family": "thinner and thicker dipole layers between amorphous silica and largely crystalline hafnia", "design": {"dopant": "Zr", "codopant": "W", "share": 50, "cations": 12}, "added_cations_1e14_per_cm2": {"W": 5.44, "Zr": 5.44}, "method": "Learned potentials made this structure. NEP89 quenched the two films, and PET-MAD relaxed them, and then, with every mass set to 25 u, melted the middle of the stack at 5000 K, held it at 3200 K for 4.5 ps, cooled it to 1400 K in 9 ps and then to 100 K, and relaxed it. r²SCAN at 500 eV (PAW, Γ point, dipole correction) then relaxed it for up to 12 steps, towards 0.12 eV/Å. Atoms tagged 0 stayed where the potentials put them, and those tagged 2 moved as one body. The undoped stacks' and crystalline oxides' values were calculated beforehand in the DFT code, with the same PAW files. A threshold shift is the vacuum step of a blank, which is the same stack with a layer of HfO₂, less this stack's. The blank's layer has as many cations as this one. What HSE06 adds to the blank is taken from a blank with eight. No cell was tested for whether bonds still join the silica to the hafnia.", "check_against_measurements": "At this dose the method failed its check. With La, Al and Y, mean shifts from the blank were 0.37 V off, where predicting no shift gives 0.29, though the three came out in the measured order. From the stack with no layer, which wasn't the check's zero, they were 0.20 V off. The measured values were interpolated or scaled from other doses, and the other elements and quantities are unchecked at this one. No measured shift was compared for W. No measured shift was compared for Zr.", "limits": "There is no silicon channel, gate metal or fixed charge, and the layer was put at the interface by hand. The potentials have no explicit long-range electrostatics. PET-MAD's energies favour large dipoles more than r²SCAN's do, so it probably exaggerates differences between layers. The slab's free faces can set its gap. The melt's height is fixed by an assumed volume for each oxide, which the added thickness mostly repeats.", "note": "This is one small glass. Its step scatters from glass to glass by 0.6 to 1.2 V, depending on the layer, so only the mean of many is a prediction. A state's shares are as the DFT code divides it among the atoms, and another division would give other shares.", "zero_of_the_shifts": "The blank only adds HfO₂ to HfO₂, which should shift nothing, yet its vacuum step lies 0.41 ± 0.05 V from that of the stack with no layer, for an unknown cause. So the zero of these shifts is unsure by about that much, and those from the blank were mostly more negative than the measured ones. This layer's mean shift is negative from the blank and positive from the stack with no layer, so the calculation doesn't show which way it moves a threshold.", "threshold_shift_of_all_cells_V": {"mean": -0.16, "standard_error": 0.068, "cells": 128, "mean_from_the_stack_with_no_layer": 0.25}, "r2SCAN": {"vacuum_step_hafnia_less_silica_eV": -2.182, "slab_gap_eV": 3.086, "highest_filled_state_shares": {"O": 0.96, "Si": 0.03, "Hf": 0.0, "W": 0.0, "Zr": 0.01}, "lowest_empty_state_shares": {"O": 0.39, "Si": 0.0, "Hf": 0.04, "W": 0.54, "Zr": 0.03}, "threshold_shift_V": 0.406, "largest_force_left_eV_per_angstrom": 0.808, "dopants": {"W": {"effective_coordination_number": 4.2, "oxygen_bond_angstrom": 1.813, "share_of_its_oxygens_on_Si": 0.04, "share_of_its_oxygens_on_Hf": 0.36}, "Zr": {"effective_coordination_number": 5.05, "oxygen_bond_angstrom": 2.055, "share_of_its_oxygens_on_Si": 0.32, "share_of_its_oxygens_on_Hf": 0.36}}, "Si_O_Si_bridges": 43, "oxygens_on_one_Si": 10, "O_O_bonds": 0}, "structure_from_the_learned_potentials": {"cell_angstrom": [10.5, 10.5, 32.0], "elements": "O Si O Si O O O O O O Si O Si O O O O Si O Si O O O Si O O Si O O O O Si Si Si O O Si O Si O O O O O O O Si Si Si O Si O Si Si O Si O O O O Si O Si Si O O O O O O Si O O Hf O O O O O O O Hf O O Hf O O Hf Hf Hf Hf O O O O O Hf O O O O O Hf O Hf Hf Hf O Hf O Hf Hf O O O Hf O Hf Hf O O O O Hf O O O O O O Hf O O Hf O O Hf O O Hf Hf O O O O O O O O O W Zr O O O W O O O O Zr Zr O O W O O O O O O Zr O O Zr W W O O O W O Zr O O O", "tags": "100011000101101101011011100110011111000111001110001001111000010000000100112112122211122211122211212112212121122112112112212212222112221121122211111111111111111111111111111111111111111111", "positions_angstrom": [[1.259, 3.202, 10.373], [8.499, 0.38, 6.592], [6.005, 5.307, 8.184], [9.253, 5.872, 7.127], [7.363, 1.832, 12.503], [6.964, 3.642, 10.115], [2.183, 1.842, 8.373], [8.112, 10.235, 8.035], [0.698, 2.908, 6.452], [6.23, 8.977, 9.417], [9.8, 2.844, 7.299], [9.948, 6.168, 10.765], [0.995, 1.879, 9.463], [5.594, 0.103, 7.566], [3.09, 3.941, 12.242], [9.742, 0.777, 12.5], [1.512, 9.627, 8.041], [6.592, 8.613, 10.949], [10.091, 1.973, 8.636], [8.695, 6.869, 9.992], [4.398, 3.783, 9.934], [7.318, 10.379, 5.58], [6.528, 0.979, 9.959], [4.188, 4.647, 11.283], [6.656, 9.876, 11.968], [7.854, 5.862, 6.294], [1.434, 7.113, 6.278], [0.397, 9.011, 15.262], [2.945, 8.399, 9.988], [1.994, 0.681, 6.012], [9.397, 4.352, 7.666], [9.549, 9.336, 16.051], [0.759, 0.558, 12.058], [1.6, 3.349, 11.948], [8.871, 7.923, 16.62], [5.268, 7.812, 11.454], [5.011, 2.874, 6.377], [5.503, 6.865, 6.077], [4.252, 7.87, 6.084], [7.338, 6.044, 10.32], [1.232, 9.648, 12.608], [0.936, 0.605, 10.442], [9.069, 6.907, 8.39], [4.816, 9.271, 5.369], [8.205, 8.218, 10.79], [3.614, 6.002, 10.659], [7.12, 4.767, 11.295], [2.5, 8.381, 8.433], [2.096, 2.129, 6.768], [8.59, 2.023, 6.57], [3.666, 7.527, 11.181], [5.71, 4.23, 5.796], [5.738, 3.947, 9.06], [9.884, 5.51, 12.27], [8.374, 4.81, 12.345], [6.414, 0.941, 11.592], [0.466, 4.33, 12.549], [1.685, 7.072, 7.897], [0.053, 6.23, 6.159], [9.991, 10.393, 6.286], [1.025, 9.971, 6.511], [5.65, 4.833, 12.012], [6.66, 10.376, 8.747], [6.28, 5.552, 6.583], [3.852, 8.416, 7.551], [5.303, 1.534, 5.495], [3.381, 3.003, 6.343], [5.571, 2.79, 7.922], [1.128, 8.597, 5.683], [1.595, 1.871, 12.623], [5.718, 0.02, 5.942], [2.946, 6.941, 5.592], [1.079, 2.57, 22.696], [5.922, 7.816, 19.551], [6.416, 9.289, 24.812], [3.08, 8.353, 21.523], [4.675, 5.823, 22.935], [6.413, 4.042, 24.813], [3.229, 9.937, 16.7], [8.166, 3.716, 26.624], [8.166, 8.968, 26.624], [4.664, 5.156, 25.106], [0.921, 6.89, 17.573], [1.178, 0.042, 22.87], [9.839, 1.549, 22.376], [9.914, 9.29, 24.808], [1.172, 1.274, 26.571], [8.164, 10.405, 25.098], [1.351, 4.012, 21.319], [2.87, 1.321, 22.418], [9.945, 1.23, 18.784], [9.918, 1.316, 24.617], [4.666, 1.274, 26.571], [2.912, 4.043, 24.814], [6.498, 1.186, 20.566], [10.024, 5.083, 21.023], [4.666, 10.404, 25.099], [4.673, 0.557, 22.923], [1.163, 3.714, 26.631], [5.517, 3.335, 22.371], [8.368, 7.889, 22.713], [6.415, 6.566, 24.622], [2.914, 7.82, 26.203], [8.096, 5.457, 22.966], [2.914, 2.567, 26.198], [4.654, 4.45, 21.06], [9.915, 2.57, 26.199], [9.989, 7.991, 20.74], [2.987, 10.201, 18.75], [1.16, 8.967, 26.625], [1.165, 5.155, 25.106], [9.875, 6.528, 22.484], [6.282, 3.021, 17.102], [2.917, 1.32, 24.611], [8.172, 0.127, 22.864], [2.778, 6.755, 22.561], [4.66, 3.714, 26.627], [6.581, 6.723, 22.557], [1.302, 9.194, 21.283], [9.918, 4.039, 24.812], [8.158, 1.277, 26.568], [1.171, 5.293, 22.964], [1.171, 6.527, 26.575], [1.163, 10.406, 25.098], [1.704, 4.186, 16.332], [2.919, 6.57, 24.619], [2.913, 9.294, 24.816], [9.914, 6.566, 24.621], [8.166, 6.526, 26.577], [6.299, 8.512, 21.492], [6.518, 1.696, 22.547], [6.413, 1.317, 24.612], [4.666, 8.964, 26.624], [6.416, 7.818, 26.203], [8.039, 5.078, 16.519], [2.541, 0.358, 20.644], [9.915, 7.822, 26.2], [0.973, 7.787, 22.757], [4.896, 0.936, 18.392], [6.413, 2.569, 26.196], [8.167, 5.156, 25.104], [4.665, 6.523, 26.581], [3.133, 2.972, 21.271], [2.848, 5.484, 21.01], [5.312, 3.26, 14.43], [8.015, 3.099, 14.744], [7.85, 8.604, 19.338], [10.383, 1.744, 15.173], [10.31, 2.666, 20.394], [10.254, 6.69, 13.312], [6.231, 1.974, 18.9], [7.069, 6.95, 16.277], [7.753, 3.758, 19.653], [1.306, 9.051, 19.181], [7.927, 1.316, 18.419], [3.967, 8.945, 15.405], [1.25, 4.507, 19.157], [8.293, 2.657, 22.508], [9.84, 9.946, 17.59], [5.939, 6.075, 20.687], [9.927, 8.024, 18.628], [8.23, 9.264, 21.284], [5.971, 0.8, 14.911], [2.818, 7.62, 15.156], [4.713, 1.628, 14.075], [2.813, 7.531, 12.529], [5.653, 8.386, 15.683], [3.514, 5.744, 17.999], [4.354, 8.846, 19.04], [4.899, 1.372, 12.222], [6.069, 5.578, 15.11], [1.464, 2.151, 16.101], [3.141, 1.768, 15.044], [9.788, 0.183, 20.661], [8.644, 1.258, 14.023], [1.869, 5.376, 17.708], [6.843, 4.008, 15.702], [9.242, 5.993, 18.75], [3.9, 9.973, 13.992], [1.404, 1.262, 17.934], [9.367, 4.296, 19.357], [5.232, 3.397, 19.466], [1.234, 8.017, 13.67], [8.478, 10.128, 15.171], [9.806, 3.157, 17.97], [6.259, 6.746, 17.94]]}, "structure_after_r2SCAN": {"cell_angstrom": [10.5, 10.5, 32.0], "elements": "O Si O Si O O O O O O Si O Si O O O O Si O Si O O O Si O O Si O O O O Si Si Si O O Si O Si O O O O O O O Si Si Si O Si O Si Si O Si O O O O Si O Si Si O O O O O O Si O O Hf O O O O O O O Hf O O Hf O O Hf Hf Hf Hf O O O O O Hf O O O O O Hf O Hf Hf Hf O Hf O Hf Hf O O O Hf O Hf Hf O O O O Hf O O O O O O Hf O O Hf O O Hf O O Hf Hf O O O O O O O O O W Zr O O O W O O O O Zr Zr O O W O O O O O O Zr O O Zr W W O O O W O Zr O O O", "tags": "100011000101101101011011100110011111000111001110001001111000010000000100112112122211122211122211212112212121122112112112212212222112221121122211111111111111111111111111111111111111111111", "positions_angstrom": [[1.28, 3.19, 10.368], [8.499, 0.38, 6.592], [6.005, 5.307, 8.184], [9.253, 5.872, 7.127], [7.162, 1.899, 12.489], [6.962, 3.599, 10.097], [2.183, 1.842, 8.373], [8.112, 10.235, 8.035], [0.698, 2.908, 6.452], [6.257, 8.961, 9.409], [9.8, 2.844, 7.299], [9.974, 6.156, 10.768], [0.998, 1.881, 9.44], [5.594, 0.103, 7.566], [3.158, 3.837, 12.274], [9.728, 1.256, 12.263], [1.512, 9.627, 8.041], [6.579, 8.612, 10.95], [10.091, 1.973, 8.636], [8.71, 6.857, 9.998], [4.396, 3.875, 9.937], [7.318, 10.379, 5.58], [6.444, 0.959, 9.971], [4.218, 4.65, 11.34], [6.611, 9.88, 11.971], [7.854, 5.862, 6.294], [1.434, 7.113, 6.278], [0.126, 9.144, 15.153], [2.944, 8.374, 9.986], [1.994, 0.681, 6.012], [9.397, 4.352, 7.666], [9.287, 9.595, 15.893], [0.672, 0.616, 11.947], [1.654, 3.295, 11.933], [8.528, 8.24, 16.488], [5.246, 7.81, 11.449], [5.011, 2.874, 6.377], [5.503, 6.865, 6.077], [4.252, 7.87, 6.084], [7.382, 5.992, 10.323], [0.742, 9.624, 12.486], [0.968, 0.572, 10.361], [9.069, 6.907, 8.39], [4.816, 9.271, 5.369], [8.186, 8.18, 10.83], [3.517, 6.005, 10.886], [7.158, 4.707, 11.277], [2.5, 8.381, 8.433], [2.096, 2.129, 6.768], [8.59, 2.023, 6.57], [3.627, 7.572, 11.24], [5.71, 4.23, 5.796], [5.738, 3.947, 9.06], [9.927, 5.451, 12.248], [8.438, 4.706, 12.301], [6.263, 0.928, 11.6], [0.533, 4.288, 12.55], [1.685, 7.072, 7.897], [0.053, 6.23, 6.159], [9.991, 10.393, 6.286], [1.025, 9.971, 6.511], [5.701, 4.813, 12.023], [6.66, 10.376, 8.747], [6.28, 5.552, 6.583], [3.852, 8.416, 7.551], [5.303, 1.534, 5.495], [3.381, 3.003, 6.343], [5.571, 2.79, 7.922], [1.128, 8.597, 5.683], [1.714, 1.778, 12.545], [5.718, 0.02, 5.942], [2.946, 6.941, 5.592], [0.802, 3.008, 22.595], [5.674, 8.132, 19.404], [6.13, 9.767, 24.699], [2.76, 8.76, 21.395], [4.392, 6.242, 22.82], [6.128, 4.52, 24.7], [3.079, 10.152, 16.669], [7.881, 4.194, 26.511], [7.88, 9.446, 26.512], [4.378, 5.635, 24.994], [0.771, 7.347, 17.537], [0.894, 0.488, 22.773], [9.568, 1.975, 22.27], [9.629, 9.769, 24.695], [0.887, 1.752, 26.458], [7.879, 10.883, 24.985], [1.081, 4.43, 21.215], [2.598, 1.739, 22.295], [9.752, 1.52, 18.677], [9.632, 1.794, 24.504], [4.381, 1.752, 26.458], [2.626, 4.522, 24.701], [6.354, 1.421, 20.505], [9.744, 5.464, 20.869], [4.38, 10.882, 24.986], [4.392, 0.971, 22.822], [0.877, 4.192, 26.518], [5.215, 3.725, 22.293], [8.076, 8.328, 22.576], [6.129, 7.045, 24.509], [2.629, 8.298, 26.09], [7.819, 5.899, 22.85], [2.629, 3.045, 26.086], [4.385, 4.829, 20.96], [9.63, 3.048, 26.086], [9.691, 8.364, 20.611], [2.738, 10.511, 18.676], [0.875, 9.445, 26.512], [0.879, 5.633, 24.993], [9.58, 6.954, 22.33], [5.991, 3.219, 17.049], [2.632, 1.798, 24.498], [7.898, 0.549, 22.775], [2.486, 7.174, 22.438], [4.375, 4.192, 26.514], [6.298, 7.141, 22.437], [0.977, 9.618, 21.196], [9.632, 4.517, 24.699], [7.872, 1.755, 26.456], [0.874, 5.737, 22.841], [0.885, 7.005, 26.462], [0.878, 10.885, 24.985], [1.6, 4.687, 16.271], [2.634, 7.048, 24.506], [2.628, 9.773, 24.704], [9.629, 7.044, 24.508], [7.881, 7.004, 26.464], [5.999, 8.885, 21.343], [6.254, 2.102, 22.442], [6.128, 1.795, 24.5], [4.38, 9.442, 26.512], [6.13, 8.296, 26.09], [7.738, 5.287, 16.401], [2.287, 0.739, 20.555], [9.63, 8.3, 26.088], [0.669, 8.214, 22.649], [4.68, 1.206, 18.376], [6.127, 3.047, 26.084], [7.881, 5.634, 24.991], [4.38, 7.002, 26.468], [2.848, 3.37, 21.134], [2.584, 5.878, 20.913], [5.142, 3.209, 14.358], [7.774, 3.296, 14.671], [7.582, 8.967, 19.216], [10.257, 2.158, 15.05], [10.083, 3.04, 20.259], [10.236, 6.616, 13.328], [6.027, 2.241, 18.836], [6.779, 7.147, 16.091], [7.579, 4.085, 19.415], [0.993, 9.475, 19.099], [7.736, 1.615, 18.347], [3.685, 9.215, 15.268], [1.015, 4.922, 19.04], [8.015, 3.075, 22.372], [9.593, 10.252, 17.414], [5.694, 6.421, 20.573], [9.657, 8.381, 18.509], [7.897, 9.7, 21.149], [5.231, 0.696, 15.08], [2.568, 7.833, 15.232], [4.293, 1.691, 14.02], [2.753, 7.754, 12.567], [5.344, 8.48, 15.36], [3.369, 6.139, 18.094], [4.079, 9.128, 18.969], [4.745, 1.306, 12.21], [5.707, 5.675, 15.037], [1.21, 2.648, 16.131], [2.779, 2.116, 15.018], [9.539, 0.566, 20.578], [8.643, 1.595, 13.842], [1.732, 5.843, 17.668], [6.561, 4.163, 15.615], [9.065, 6.314, 18.536], [3.27, 10.166, 13.85], [1.206, 1.558, 17.852], [9.197, 4.627, 19.168], [5.072, 3.65, 19.476], [1.068, 8.112, 13.641], [8.327, 10.484, 14.963], [9.7, 3.442, 17.807], [6.023, 7.078, 17.78]]}, "run_times": ["melt and quench of 2 cells with the learned potential PET-MAD, 64 runs (186 atoms): 4,592 to 6,851 s each on 4 vCPUs (AMD EPYC).", "r²SCAN relaxation, 128 runs (186 atoms): 148 to 1,033 s each on 16 vCPUs (AMD EPYC, Intel Xeon).", "HSE06 single point, 4 runs (186 atoms): 611 to 1,264 s each on 16 vCPUs (AMD EPYC, Intel Xeon)."]}